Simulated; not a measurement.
{"formula": "DyNiGe2", "space_group": "Cmcm", "property": "electric field gradients and quadrupole couplings", "method": {"name": "r²SCAN", "program": "our DFT code", "known_error": "In our tests on 74 crystals, 83 quadrupole couplings of various elements lay typically 10% from the measured ones, and within 25% four times in five, though small ones can be far off."}, "notes": ["The gradients are for atoms at rest. Vzz is the tensor's principal value of largest size. A coupling is the size of eQVzz/h, for the isotope's tabulated quadrupole moment Q (Stone, IAEA, INDC(NDS)-0833, 2021). A site's number counts its element's sites in the structure's order.", "The gradient at Ni is less sure than the known error says. In our repeats of gradients over 0.3 × 10²¹ V/m² that passed our other checks, our DFT code's and VASP's sizes differed by over a quarter at 17 of 48 sites of Ni and 12 of 44 of Ir, against 4% of all others.", "In our tests on five metals of lanthanides with 4f in the core, each relaxed in both codes, our DFT code's and VASP's gradients at atoms other than the lanthanide and Pt differed by up to a quarter, and small ones and their asymmetries by more.", "Any hyperfine field from the 4f moments of Dy is left out.", "The remaining notes are on the crystal's structure and ground state.", "Dy is calculated as trivalent, with its 4f electrons held in the core, so their moment and levels are left out. Its PAW file is pslibrary's, regenerated with an added f projector that was set by agreement with VASP."], "caution": "Some of these results are doubtful; see the notes after them.", "structure": {"cell": {"a": 4.074, "b": 16.634, "c": 4.119}, "sites": [["Dy", "4c", 0, 0.1083, 0.25], ["Ni", "4c", 0, 0.3214, 0.25], ["Ge", "4c", 0, 0.4584, 0.25], ["Ge", "4c", 0, 0.749, 0.25]], "relaxed_in": "r²SCAN", "starting_structure": "a calculated one from the Materials Project"}, "values": {"sites": {"Dy": {"Vzz_1e21_V_per_m2": null}, "Ni": {"Vzz_1e21_V_per_m2": -1.07, "asymmetry": 0.09, "isotope": "61Ni", "quadrupole_coupling_size_MHz": 4.21, "highest_NQR_line_MHz": 2.11}, "Ge1": {"Vzz_1e21_V_per_m2": 7.97, "asymmetry": 0.33, "Vzz_axis": "along c", "isotope": "73Ge", "quadrupole_coupling_size_MHz": 37.8, "highest_NQR_line_MHz": 6.24}, "Ge2": {"Vzz_1e21_V_per_m2": -9.64, "asymmetry": 0.01, "Vzz_axis": "along b", "isotope": "73Ge", "quadrupole_coupling_size_MHz": 45.7, "highest_NQR_line_MHz": 7.61}}}, "ground_state": {"method": "r²SCAN", "program": "our DFT code", "energy_above_hull_meV_per_atom": 0, "magnetic_order_without_4f_moments": "none"}, "notes_on_the_results": {"notes": ["In 10²¹ V/m², Vzz comes out as +5.82 (asymmetry 0.21) at Dy. That isn't given as a value, since the 4f electrons are frozen as a round shell, which leaves out their own gradient.", "By Löwdin's projections, Ge1's p orbital along the axis of Vzz holds 0.88 electrons, and the two across it 1.07 each on average; Ge2's p orbital along the axis of Vzz holds 1.16 electrons, and the two across it 0.93 each on average. These counts move charge from anions to cations, so they compare only between sites with like neighbours, and to about 0.03 electron. In our tests such counts followed large changes of a gradient, but not always those of about 10%.", "At Ni, a coarser mesh of k-points may change the gradient by up to a quarter, or by 0.04 × 10²¹ V/m² where it is small."]}, "run_times": {"this_property": ["Our DFT code, r²SCAN single point with electric field gradients, 2 runs (8 atoms): 20 s (1,280 k-points) and 25 s (2,940 k-points) on 16 vCPUs (AMD EPYC).", "Our DFT code, r²SCAN single point (8 atoms, 576 k-points): 29 s on 4 vCPUs (AMD EPYC).", "Together these used 14 vCPU-minutes."]}}